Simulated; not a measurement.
{"material": "C2/c Pd₅B₂(100) on Pm-3m HoRh(110)", "family": "joints between two conductors", "design": {"substrate": "HoRh", "film": "Pd5B2", "fit": 1}, "method": "One abrupt interface between two stoichiometric slabs in vacuum, at 0 K, with the film strained to the substrate. Indices are on the axes of each space group's standard setting. Each crystal was relaxed beforehand in r²SCAN+rVV10 in VASP. The learned potential PET-MAD ranked its faces and endings, and with D3 chose the arrangement, and but for magnetic metals and some other magnets set the film's thinning and inner displacements and each slab's far face, which DFT holds as they are. r²SCAN+rVV10 in our DFT code (PAW, 480 eV, dipole correction) relaxed up to 6 Å on each side of the interface, and the same atoms of each slab alone, for up to three pairs of endings. The values are those of the pair with the highest work of separation less the cost of its two cuts, which is the potential's less what the bare slabs gain in DFT.", "check_against_measurements": {"summary": "The works were compared with published values for 30 pairs. The 6 pairs of solid elements, whose values rest on estimated surface energies, were 0.27 J/m² off (root mean square), but the 24 of a metal on a carbide, nitride or boride, mostly measured as liquid drops and then raised by 28% (the median by which the solid metals' calculated surface energies exceed their liquids' measured surface tensions), were 1.3 J/m² too high on average, and their differences hardly beat predicting none (1.15 against 1.26 J/m²). The work functions of 41 faces, nearly all of elements, were 0.31 eV off, and 0.11 eV too low on average. Works between other compounds, and the distance, are unchecked. About a fifth of the library was added after this comparison: most of its magnets, ordered alloys and semimetals, every crystal of over 24 atoms, and those with Pr, Nd or a noble gas.", "properties": {"work of separation": {"bar": "missed, with an error in a change of 1.18 J/m², against a bar of 0.45 and 1.44 for predicting no change", "least_change_taken_as_resolved": "1.45 J/m²"}, "contact potential": {"bar": "missed, with an error in a change of 0.41 eV, against a bar of 0.30 and 0.82 for predicting no change", "least_change_taken_as_resolved": "0.45 eV"}}}, "known_limit": "Where our DFT code holds a lanthanide's 4f shell in the core, it uses pslibrary's PAW files with an added f projector. That projector was set by agreement with VASP, so a repeat in VASP isn't wholly independent.", "warnings": ["The 4f electrons of Ho are held in the core, as for a trivalent atom, by pslibrary's PAW files with an added f projector that was set by agreement with VASP.", "Nothing tests how far the two crystals would react in time, or whether this interface could be grown. Other faces, endings or oxygen contents can give very different values."], "substrate": {"formula": "HoRh", "space_group": "Pm-3m", "lattice_lengths_A": [3.374, 3.374, 3.374], "face": "(110)", "cells_in_the_ending": 1, "outer_planes_before_relaxing": "HoRh, HoRh at 2.4 Å", "on_the_relaxed_bare_face": "each element's outermost atom lies at a depth of 0.0 Å for Ho and 0.3 Å for Rh", "bare_work_function_eV": 3.74}, "film": {"formula": "Pd5B2", "space_group": "C2/c", "lattice_lengths_A": [12.818, 4.963, 5.477], "face": "(100)", "cells_in_the_ending": 1, "outer_planes_before_relaxing": "Pd₂, Pd₂B₂ at 1.3 Å, Pd₂ at 2.7 Å", "on_the_relaxed_bare_face": "each element's outermost atom lies at a depth of 0.0 Å for Pd and 1.3 Å for B", "note": "The lattice lengths are the unstrained crystal's, and the bare levels the strained film's.", "bare_work_function_eV": 4.38}, "fit": "3 cells of Pd₅B₂(100) on 5 of HoRh(110), with [010] along [1-10], in 80.5 Å² and 134 atoms; the film is strained by +2.7% and −3.8% in the plane and +1.4% along its normal", "values": {"work_of_separation_J_per_m2": 3.24, "shortest_distance_across_A": 2.54, "contact_potential_eV": 0.63}, "standard_errors": {"work_of_separation_J_per_m2": 0.01, "contact_potential_eV": 0.1}, "definitions": {"work_of_separation_J_per_m2": "The energy to part the interface into two relaxed slabs, with the film still strained.", "shortest_distance_across_A": "The shortest distance between an atom of the substrate and one of the film.", "contact_potential_eV": "The film's work function less the substrate's, on the bare faces that join.", "standard_errors": "Rough allowances for tied endings, a field in a slab, charge in r²SCAN's bands or a semimetal's gap on the k-mesh. They aren't statistical, and leave out the method's own error."}, "search": ["the learned potential PET-MAD, with D3's dispersion, relaxed 30 placings of 3 pairs of endings, and has a work of separation of 3.30 J/m² for this one", "HoRh ends, before relaxing and in one cell of its face, in HoRh, HoRh at 2.4 Å", "Pd₅B₂ ends, before relaxing and in one cell of its face, in Pd₂, Pd₂B₂ at 1.3 Å, Pd₂ at 2.7 Å", "the potential has no spin, and was given Y in place of Ho"], "other_endings": ["in the same DFT with Pd₅B₂ ending in Pd₂, Pd₂B₂ at 1.4 Å, Pd₂ at 2.7 Å, which ranks 0.08 J/m² behind: contact potential +0.44 eV and work of separation 3.22 J/m², with a bare work function of 4.18 eV for Pd₅B₂ and Pd–Rh nearest across (its joined cell's furthest atom, of Rh, moved 0.42 Å)", "in the same DFT with Pd₅B₂ ending in Pd₂B₂, Pd₂ at 1.5 Å, Pd₂ at 2.4 Å, which ranks 0.14 J/m² behind: contact potential +1.17 eV and work of separation 3.12 J/m², with a bare work function of 4.91 eV for Pd₅B₂ and B–Rh nearest across (its joined cell's furthest atom, of B, moved 0.51 Å)", "another pair of endings ties with the first, in this ranking or in the potential's alone, so its values could have come first"], "bonding": "shortest distance across 2.54 Å (Pd–Rh, the film's atom first); contacts within 1.17 times their covalent radii and 0.7 Å of both atoms' shortest: Pd–Rh 9.9 per nm² at 2.54–2.93 Å, Pd–Ho 22.4 per nm² at 2.85–3.63 Å", "structure": {"cell_A": [[0.0, 4.772, 0.0], [-16.871, 0.0, 0.0], [0.0, 0.0, 38.4]], "symbols": "Ho Rh Ho Rh Ho Rh Ho Rh Ho Rh Ho Rh Ho Rh Ho Rh Ho Rh Ho Rh Ho Rh Ho Rh Ho Rh Ho Rh Ho Rh Ho Rh Ho Rh Ho Rh Ho Rh Ho Rh Ho Rh Ho Rh Ho Rh Ho Rh Ho Rh Pd Pd B B Pd Pd Pd Pd B B Pd Pd Pd Pd Pd Pd B B Pd Pd Pd Pd B B Pd Pd Pd Pd Pd Pd B B Pd Pd Pd Pd B B Pd Pd Pd Pd Pd Pd B B Pd Pd Pd Pd B B Pd Pd Pd Pd Pd Pd B B Pd Pd Pd Pd B B Pd Pd Pd Pd Pd Pd B B Pd Pd Pd Pd B B Pd Pd Pd Pd", "substrate_atoms": 50, "positions_from_the_learned_potential_A": [[-13.5, 4.77, 7.55], [-11.81, 2.38, 7.81], [-13.49, 2.38, 10.04], [-11.81, 4.77, 9.95], [-13.5, 0.0, 12.45], [-11.81, 2.39, 12.45], [-13.52, 2.36, 14.85], [-11.82, 4.74, 14.91], [-13.49, 4.63, 17.56], [-11.83, 2.2, 16.94], [-10.12, 4.77, 7.55], [-8.43, 2.38, 7.81], [-10.12, 2.38, 10.04], [-8.44, 4.77, 9.95], [-10.12, 0.0, 12.45], [-8.44, 2.39, 12.45], [-10.11, 2.38, 14.85], [-8.42, 0.03, 14.92], [-10.11, 4.73, 17.58], [-8.35, 2.54, 16.96], [-6.75, 4.77, 7.55], [-5.06, 2.38, 7.81], [-6.75, 2.38, 10.04], [-5.06, 4.77, 9.95], [-6.75, 0.0, 12.45], [-5.06, 2.39, 12.45], [-6.72, 2.41, 14.84], [-5.05, 4.77, 14.9], [-6.77, 0.15, 17.58], [-4.99, 2.3, 16.99], [-3.37, 4.77, 7.55], [-1.68, 2.38, 7.81], [-3.37, 2.38, 10.04], [-1.69, 4.77, 9.95], [-3.37, 0.0, 12.45], [-1.69, 2.39, 12.45], [-3.37, 2.36, 14.82], [-1.7, 0.01, 14.9], [-3.42, 4.63, 17.52], [-1.73, 2.4, 17.0], [-16.87, 4.77, 7.55], [-15.18, 2.38, 7.81], [-16.87, 2.38, 10.04], [-15.18, 4.77, 9.95], [0.0, 0.0, 12.45], [-15.18, 2.39, 12.45], [-0.02, 2.41, 14.82], [-15.21, 0.01, 14.91], [-0.03, 0.16, 17.51], [-15.31, 2.51, 16.99], [-8.29, 0.53, 30.85], [-5.48, 4.24, 30.85], [-6.4, 1.24, 30.36], [-9.21, 3.53, 30.37], [-4.64, 1.94, 29.56], [-7.45, 2.83, 29.56], [-6.65, 0.42, 28.35], [-9.46, 4.35, 28.35], [-5.03, 0.94, 27.08], [-7.85, 3.85, 27.07], [-8.71, 1.94, 26.96], [-5.9, 2.84, 26.96], [-9.54, 4.43, 25.67], [-6.73, 0.36, 25.67], [-7.53, 2.8, 24.5], [-4.74, 1.98, 24.48], [-5.63, 3.85, 24.18], [-8.44, 0.94, 24.19], [-9.68, 4.51, 22.96], [-6.87, 0.27, 22.93], [-5.92, 2.65, 22.01], [-8.72, 2.14, 22.06], [-10.0, 3.28, 20.74], [-7.2, 1.51, 20.69], [-8.04, 4.38, 20.45], [-5.18, 0.39, 20.4], [-8.88, 2.02, 19.39], [-6.06, 2.73, 19.32], [-2.67, 0.53, 30.85], [-16.73, 4.24, 30.85], [-0.77, 1.24, 30.36], [-3.59, 3.53, 30.37], [-15.88, 1.94, 29.56], [-1.83, 2.83, 29.56], [-1.02, 0.42, 28.35], [-3.84, 4.35, 28.35], [-16.28, 0.94, 27.08], [-2.22, 3.85, 27.07], [-3.09, 1.94, 26.96], [-0.28, 2.84, 26.96], [-3.92, 4.43, 25.67], [-1.1, 0.36, 25.67], [-1.94, 2.81, 24.47], [-16.0, 1.98, 24.49], [-0.03, 3.85, 24.21], [-2.83, 0.93, 24.19], [-4.05, 4.49, 22.93], [-1.24, 0.31, 22.96], [-0.32, 2.67, 22.0], [-3.12, 2.12, 21.98], [-4.39, 3.25, 20.64], [-1.57, 1.56, 20.63], [-2.35, 4.41, 20.45], [-16.45, 0.38, 20.52], [-3.19, 2.1, 19.27], [-0.31, 2.68, 19.28], [-13.91, 0.53, 30.85], [-11.1, 4.24, 30.85], [-12.02, 1.24, 30.36], [-14.83, 3.53, 30.37], [-10.26, 1.94, 29.56], [-13.07, 2.83, 29.56], [-12.27, 0.42, 28.35], [-15.08, 4.35, 28.35], [-10.65, 0.94, 27.08], [-13.47, 3.85, 27.07], [-14.33, 1.94, 26.96], [-11.53, 2.84, 26.96], [-15.17, 4.43, 25.67], [-12.35, 0.36, 25.67], [-13.18, 2.8, 24.51], [-10.35, 1.98, 24.52], [-11.26, 3.84, 24.21], [-14.09, 0.94, 24.21], [-15.31, 4.47, 22.98], [-12.5, 0.29, 22.98], [-11.54, 2.67, 22.09], [-14.38, 2.1, 22.06], [-15.62, 3.23, 20.69], [-12.81, 1.51, 20.75], [-13.66, 4.36, 20.56], [-10.87, 0.42, 20.52], [-14.41, 2.02, 19.36], [-11.67, 2.78, 19.41]], "relaxed_positions_A": [[-13.5, 4.77, 7.55], [-11.81, 2.38, 7.81], [-13.49, 2.38, 10.04], [-11.81, 4.77, 9.95], [-13.5, 0.0, 12.45], [-11.81, 2.39, 12.45], [-13.52, 2.36, 14.84], [-11.82, 4.73, 14.85], [-13.49, 4.64, 17.5], [-11.82, 2.17, 16.9], [-10.12, 4.77, 7.55], [-8.43, 2.38, 7.81], [-10.12, 2.38, 10.04], [-8.44, 4.77, 9.95], [-10.12, 0.0, 12.45], [-8.44, 2.39, 12.45], [-10.11, 2.38, 14.83], [-8.41, 0.03, 14.85], [-10.1, 4.73, 17.52], [-8.34, 2.53, 16.9], [-6.75, 4.77, 7.55], [-5.06, 2.38, 7.81], [-6.75, 2.38, 10.04], [-5.06, 4.77, 9.95], [-6.75, 0.0, 12.45], [-5.06, 2.39, 12.45], [-6.72, 2.41, 14.81], [-5.04, 4.77, 14.85], [-6.75, 0.15, 17.5], [-4.98, 2.34, 16.93], [-3.37, 4.77, 7.55], [-1.68, 2.38, 7.81], [-3.37, 2.38, 10.04], [-1.69, 4.77, 9.95], [-3.37, 0.0, 12.45], [-1.69, 2.39, 12.45], [-3.36, 2.37, 14.79], [-1.69, 0.01, 14.84], [-3.41, 4.63, 17.45], [-1.73, 2.38, 16.94], [-16.87, 4.77, 7.55], [-15.18, 2.38, 7.81], [-16.87, 2.38, 10.04], [-15.18, 4.77, 9.95], [0.0, 0.0, 12.45], [-15.18, 2.39, 12.45], [-0.02, 2.42, 14.8], [-15.21, 0.01, 14.85], [-0.03, 0.18, 17.45], [-15.32, 2.55, 16.94], [-8.34, 0.53, 30.83], [-5.53, 4.24, 30.83], [-6.45, 1.24, 30.34], [-9.26, 3.53, 30.34], [-4.69, 1.94, 29.53], [-7.5, 2.83, 29.53], [-6.69, 0.42, 28.32], [-9.51, 4.35, 28.33], [-5.08, 0.94, 27.05], [-7.9, 3.85, 27.04], [-8.76, 1.94, 26.94], [-5.95, 2.84, 26.93], [-9.59, 4.43, 25.64], [-6.77, 0.35, 25.64], [-7.59, 2.82, 24.45], [-4.78, 1.96, 24.42], [-5.65, 3.84, 24.15], [-8.46, 0.94, 24.17], [-9.66, 4.46, 22.94], [-6.85, 0.32, 22.91], [-5.94, 2.7, 21.95], [-8.76, 2.08, 22.0], [-9.98, 3.28, 20.67], [-7.19, 1.51, 20.63], [-8.0, 4.36, 20.46], [-5.15, 0.41, 20.41], [-8.85, 2.0, 19.33], [-6.05, 2.75, 19.26], [-2.71, 0.53, 30.83], [-16.77, 4.24, 30.83], [-0.82, 1.24, 30.34], [-3.63, 3.53, 30.34], [-15.93, 1.94, 29.53], [-1.87, 2.83, 29.53], [-1.07, 0.42, 28.32], [-3.88, 4.35, 28.33], [-16.33, 0.94, 27.05], [-2.27, 3.85, 27.04], [-3.13, 1.94, 26.94], [-0.33, 2.84, 26.93], [-3.97, 4.43, 25.64], [-1.15, 0.35, 25.64], [-1.98, 2.82, 24.42], [-16.05, 1.97, 24.43], [-0.06, 3.84, 24.17], [-2.85, 0.93, 24.16], [-4.03, 4.45, 22.91], [-1.23, 0.35, 22.93], [-0.34, 2.72, 21.93], [-3.14, 2.07, 21.91], [-4.38, 3.24, 20.58], [-1.55, 1.56, 20.57], [-2.32, 4.39, 20.44], [-16.41, 0.41, 20.5], [-3.18, 2.08, 19.21], [-0.29, 2.71, 19.22], [-13.96, 0.53, 30.83], [-11.15, 4.24, 30.83], [-12.07, 1.24, 30.34], [-14.88, 3.53, 30.34], [-10.31, 1.94, 29.53], [-13.12, 2.83, 29.53], [-12.32, 0.42, 28.32], [-15.13, 4.35, 28.33], [-10.7, 0.94, 27.05], [-13.52, 3.85, 27.04], [-14.38, 1.94, 26.94], [-11.57, 2.84, 26.93], [-15.21, 4.43, 25.64], [-12.4, 0.35, 25.64], [-13.23, 2.81, 24.46], [-10.4, 1.97, 24.46], [-11.29, 3.84, 24.18], [-14.11, 0.94, 24.18], [-15.3, 4.43, 22.95], [-12.48, 0.34, 22.96], [-11.57, 2.71, 22.02], [-14.4, 2.05, 21.99], [-15.59, 3.24, 20.64], [-12.78, 1.5, 20.7], [-13.63, 4.34, 20.54], [-10.83, 0.44, 20.51], [-14.37, 2.01, 19.29], [-11.64, 2.8, 19.35]], "largest_force_eV_per_A": 0.021}, "run_times": ["structure search with the learned potential PET-MAD and D3 (134 atoms): 243 s on 16 vCPUs (AMD EPYC).", "r²SCAN+rVV10 relaxation of a slab in our DFT code, 7 runs (50 to 134 atoms): 53 to 1,151 s each on 16 vCPUs (Intel Xeon).", "r²SCAN+rVV10 single point of a slab in our DFT code, 7 runs (50 to 134 atoms): 39 to 906 s each on 16 vCPUs (AMD EPYC, Intel Xeon)."]}